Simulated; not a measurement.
{"guest": "Mn", "face": "Cu(100)", "about": "Mn in place of Cu, from the face inwards. That bears on whether it gathers at the face of a growing film of Cu, or is buried in it.", "method": "Plane-wave PAW DFT in VASP 6.6.1, with its usual datasets at 450 eV. rev-vdW-DF2 made the structures, from the proposals of the learned potential PET-MAD. RPBE, BEEF-vdW and r²SCAN+rVV10 are single points on those, with all lengths scaled to each one's own lattice. The face is an ideal one, in a small cell with no other defect, and energies are electronic unless they say otherwise. The slab is Cu63, 10.8 Å thick with its lowest 18 atoms held, in a cell of 0.59 nm² by 24.3 Å. Its k-mesh is 3×3 for structures and 7×7 for energies, which are extrapolated from a Gaussian smearing of 0.2 eV, and have a dipole correction. The guest's runs have spin, starting with a moment on the guest or from another method's orbitals, and rev-vdW-DF2's nonlocal term has its form for spin. Against rev-vdW-DF2's, lengths are +2.0% in RPBE, +1.6% in BEEF-vdW, -1.0% in r²SCAN+rVV10. The guest is counted from a free Mn atom, in the gas, and the atom that it replaces from solid Cu.", "search": "One Cu atom was replaced in each of 4 of its planes. At each site, PET-MAD relaxed 32 starts up to 1.5 Å off the site, and DFT the lowest one or two that stayed within 2.4 Å of it and left the other atoms on theirs. Any structure in which whole planes of the film had slid was set aside, even if lower, since these values are for the unfaulted film. The guest may be lower between the atoms, on top of the face, or where a neighbour has filled the site, none of which is sought here, and nor is any barrier.", "known_errors": ["Our check against measurements, mostly quoted ones, had only lone atoms in pure metals, with no halogen and only two on a lattice site. It added the interstitials' zero-point energies. For the deepest H's energy against the enthalpy of solution in the bulk, in 14 cases (H), rev-vdW-DF2 was off by a mean 0.11 eV (24% of their mean size), and by 21% in the changes between them, which met our mark. The first figure is 42% in RPBE, 52% in BEEF-vdW and 23% in r²SCAN+rVV10. For the face's state against the deepest, beside the enthalpy of segregation, in 15 cases (C, S, Si and H), rev-vdW-DF2 was off by a mean 0.29 eV (23% of their mean size), and by 56% in the changes between them, which missed our mark. The first figure is 25% in RPBE, 25% in BEEF-vdW and 30% in r²SCAN+rVV10. Those on a lattice site were off by 0.70 eV (50%) and 0.75 eV (79%), against measurements that we had marked beforehand as weak.", "In random samples, the differences between a case's states and tops moved by a mean 0.01 eV (1% of their mean size) and at most 0.10 eV, in 174 cases, with two more k-points each way in rev-vdW-DF2. Lone atoms' formation energies then moved by a mean 0.01 eV (1% of their mean size) and at most 0.14 eV, in 171 cases. The Bader charges' grid wasn't tested.", "Our DFT code, a second code with its own datasets, differed on the energies between states and tops by a mean 0.02 eV (1% of their mean size) and at most 0.14 eV, in 122 cases, and in r²SCAN+rVV10 by a mean 0.02 eV (1% of their mean size) and at most 0.15 eV, in 122 cases. It didn't repeat the formation energies.", "On lattice sites, a larger slab moved those differences in rev-vdW-DF2 by a mean 0.11 eV (13% of their mean size) and at most 0.53 eV, in 18 cases, and the formation energies by a mean 0.09 eV (5% of their mean size) and at most 0.59 eV, in 20 cases.", "Between the atoms, a larger slab moved those differences in rev-vdW-DF2 by a mean 0.08 eV (4% of their mean size) and at most 0.37 eV, in 9 cases, and the formation energies by a mean 0.05 eV (4% of their mean size) and at most 0.20 eV, in 9 cases.", "With three times the starts, on the same potential, 1 of 119 states and 1 of 15 tops were new or over 0.05 eV lower."], "sites": [{"site_under_the_outermost_atoms_Å": 0.0, "the_guest_lies": "in the site", "formation_energy_eV": {"rev-vdW-DF2": -3.35, "RPBE": -2.87, "BEEF-vdW": -2.89, "r²SCAN+rVV10": -3.51, "range": "0.64 eV, 20% of their mean size", "signs": "agree"}, "energy_over_that_at_5.4_Å_eV": {"rev-vdW-DF2": 0.1, "RPBE": 0.1, "BEEF-vdW": 0.11, "r²SCAN+rVV10": -0.15, "range": "0.26 eV, 226% of their mean size", "signs": "differ"}, "in_rev-vdW-DF2": {"move_off_the_site_Å": 0.18, "height_over_the_clean_face's_outermost_atoms_Å": 0.18, "nearest_neighbours_Å": {"Cu": [2.58, 2.58, 2.58, 2.58, 2.63, 2.63, 2.63, 2.63]}, "bader_charge_e": 0.55, "largest_move_of_a_film_atom_Å": 0.03, "change_of_the_cell's_moment_μB": 4.4, "it_and_its_neighbours_Å": "Mn 0.00 0.00 0.18; Cu 2.58 0.00 0.00; Cu 0.00 2.58 0.00; Cu 0.00 -2.58 0.00; Cu -2.58 0.00 0.00; Cu -1.27 -1.27 -1.74; Cu 1.27 -1.27 -1.74; Cu -1.27 1.28 -1.74; Cu 1.28 1.28 -1.74"}}, {"site_under_the_outermost_atoms_Å": 1.8, "the_guest_lies": "in the site", "formation_energy_eV": {"rev-vdW-DF2": -3.49, "RPBE": -3.01, "BEEF-vdW": -3.03, "r²SCAN+rVV10": -3.41, "range": "0.48 eV, 15% of their mean size", "signs": "agree"}, "energy_over_that_at_5.4_Å_eV": {"rev-vdW-DF2": -0.05, "RPBE": -0.05, "BEEF-vdW": -0.03, "r²SCAN+rVV10": -0.05, "range": "0.02 eV, of values near zero", "signs": "too near zero to tell"}, "in_rev-vdW-DF2": {"move_off_the_site_Å": 0.05, "height_over_the_clean_face's_outermost_atoms_Å": -1.7, "nearest_neighbours_Å": {"Cu": [2.53, 2.53, 2.53, 2.53, 2.56, 2.56, 2.56, 2.56, 2.59, 2.59, 2.59, 2.59]}, "bader_charge_e": 0.55, "largest_move_of_a_film_atom_Å": 0.06, "change_of_the_cell's_moment_μB": 3.9, "it_and_its_neighbours_Å": "Mn 0.00 0.00 -1.70; Cu -1.28 -1.28 0.06; Cu 1.29 -1.28 0.06; Cu 1.28 1.29 0.06; Cu -1.29 1.28 0.06; Cu 0.00 -2.56 -1.72; Cu 2.56 0.00 -1.72; Cu 0.00 2.56 -1.72; Cu -2.56 0.00 -1.72; Cu 1.28 1.28 -3.54; Cu -1.28 1.28 -3.54; Cu 1.28 -1.28 -3.54; Cu -1.28 -1.28 -3.54"}}, {"site_under_the_outermost_atoms_Å": 3.6, "the_guest_lies": "in the site", "formation_energy_eV": {"rev-vdW-DF2": -3.42, "RPBE": -2.95, "BEEF-vdW": -2.98, "r²SCAN+rVV10": -3.35, "range": "0.47 eV, 15% of their mean size", "signs": "agree"}, "energy_over_that_at_5.4_Å_eV": {"rev-vdW-DF2": 0.03, "RPBE": 0.01, "BEEF-vdW": 0.02, "r²SCAN+rVV10": 0.01, "range": "0.02 eV, of values near zero", "signs": "too near zero to tell"}, "in_rev-vdW-DF2": {"move_off_the_site_Å": 0.02, "height_over_the_clean_face's_outermost_atoms_Å": -3.54, "nearest_neighbours_Å": {"Cu": [2.56, 2.56, 2.56, 2.56, 2.57, 2.57, 2.57, 2.57, 2.58, 2.58, 2.58, 2.58]}, "bader_charge_e": 0.54, "largest_move_of_a_film_atom_Å": 0.06, "change_of_the_cell's_moment_μB": 3.9, "it_and_its_neighbours_Å": "Mn 0.00 0.00 -3.54; Cu 2.56 0.00 -3.53; Cu 0.00 -2.56 -3.53; Cu 0.00 2.56 -3.53; Cu -2.56 0.00 -3.53; Cu -1.28 1.28 -5.35; Cu 1.28 -1.28 -5.35; Cu -1.28 -1.28 -5.35; Cu 1.29 1.29 -5.35; Cu 1.28 -1.28 -1.70; Cu 1.28 1.28 -1.70; Cu -1.28 1.28 -1.70; Cu -1.28 -1.28 -1.70"}}, {"site_under_the_outermost_atoms_Å": 5.4, "the_guest_lies": "in the site", "formation_energy_eV": {"rev-vdW-DF2": -3.45, "RPBE": -2.96, "BEEF-vdW": -3.0, "r²SCAN+rVV10": -3.36, "range": "0.49 eV, 15% of their mean size", "signs": "agree"}, "in_rev-vdW-DF2": {"move_off_the_site_Å": 0.02, "height_over_the_clean_face's_outermost_atoms_Å": -5.34, "nearest_neighbours_Å": {"Cu": [2.56, 2.56, 2.56, 2.56, 2.57, 2.57, 2.57, 2.57, 2.57, 2.57, 2.57, 2.57]}, "bader_charge_e": 0.53, "largest_move_of_a_film_atom_Å": 0.07, "change_of_the_cell's_moment_μB": 3.8, "it_and_its_neighbours_Å": "Mn 0.00 0.00 -5.34; Cu 2.56 0.00 -5.34; Cu 0.00 -2.56 -5.34; Cu -2.56 0.00 -5.34; Cu 0.00 2.56 -5.34; Cu 1.28 -1.28 -3.51; Cu 1.28 1.29 -3.51; Cu -1.29 -1.28 -3.51; Cu -1.29 1.29 -3.51; Cu 1.28 1.28 -7.16; Cu -1.28 1.28 -7.16; Cu 1.28 -1.28 -7.16; Cu -1.28 -1.28 -7.16"}}], "run_times": ["rev-vdW-DF2 single points on a crystal at several volumes in VASP (1 atoms): 406 s on 16 vCPUs (AMD EPYC).", "RPBE single points on a crystal at several volumes in VASP (1 atoms): 24 s on 16 vCPUs (AMD EPYC).", "BEEF-vdW single points on a crystal at several volumes in VASP (1 atoms): 333 s on 16 vCPUs (AMD EPYC).", "r²SCAN+rVV10 single points on a crystal at several volumes in VASP (1 atoms): 81 s on 16 vCPUs (AMD EPYC).", "a search with the learned potential PET-MAD, 5 runs (63 atoms): 49 to 73 s each on 16 vCPUs (AMD EPYC).", "rev-vdW-DF2 relaxation of a slab in VASP, with the learned potential PET-MAD choosing the steps, 7 runs (63 atoms): 699 to 1,760 s each on 16 vCPUs (AMD EPYC, Intel Xeon).", "rev-vdW-DF2 single point on a slab in VASP, with Bader's charges by critic2, 5 runs (63 atoms): 1,488 to 3,196 s each on 16 vCPUs (AMD EPYC, Intel Xeon).", "RPBE, BEEF-vdW and r²SCAN+rVV10 single points on a slab in VASP, 4 runs (63 atoms): 5,183 to 18,834 s each on 16 vCPUs (AMD EPYC, Intel Xeon).", "rev-vdW-DF2 test for spin in VASP (63 atoms): 1,705 s on 16 vCPUs (AMD EPYC).", "a run of VASP, with no result as it ran out of memory: 35,344 s on 16 vCPUs (AMD EPYC).", "RPBE, BEEF-vdW and r²SCAN+rVV10 single points on a slab in VASP (63 atoms): 32,626 s on 32 vCPUs (Intel Xeon).", "rev-vdW-DF2 relaxation of a molecule, and its single points in four functionals, in VASP, 2 runs (1 to 2 atoms): 132 to 882 s each on 16 vCPUs (AMD EPYC)."]}